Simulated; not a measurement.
{"property": "hyperfine couplings of a paramagnetic defect, as ESR and ENDOR would see them", "host": "α-quartz SiO₂", "formula": "SiO2", "defect": "Ga on a site of Si next to Ge on a site of Si", "symbol": "Ga_Si–Ge_Si", "charge": 0, "spin_S": "1/2", "method": "Every coupling is calculated by DFT, and not measured, in the plane-wave PAW program VASP 6.6.1 (a patched build), with the tensors as in Szász, Hornos, Marsman and Gali (Phys. Rev. B 88, 075202). Each is under its method's name: the screened hybrid HSE06; DD-PBE0, an unscreened hybrid with a share of 1/ε∞ = 0.417 of exact exchange (with ε∞ from r²SCAN in our DFT code); the meta-GGA r²SCAN; or the GGA PBEsol. With less exact exchange a trapped carrier tends to spread further. The cell has 144 sites, on r²SCAN's lattice from our DFT code, with the Γ point alone, a cutoff of 405 eV and the PAW files Ga_d_GW, Ge_d_GW, O and Si_GW. The starting structure and the spin came from an earlier search over sites, shapes and spins, in r²SCAN and HSE06 in our DFT code. HSE06 relaxed it at that spin, aiming at forces under 0.05 eV/Å. Each method was then made self-consistent at that one structure and spin, from HSE06's orbitals. The contact term includes VASP's perturbative term for the core's polarisation at O, which VASP finds with a GGA's potential in every method. It leaves out the frozen core's polarisation at Ga, Ge and Si. The calculation is scalar-relativistic, with no spin–orbit coupling, and so has no g shift and no orbital term. It has no vibrations either. Nuclear spins, moments and abundances are from EasySpin's table, after Stone (IAEA INDC(NDS)-0658 and 0650).", "lab_check": "For nuclei other than transition-metal guests' own, the method passed its check against 73 measured couplings of 45 centres: HSE06's median error in a coupling's size was 7%, with 65 within 30%. DD-PBE0's was 7%, r²SCAN's 10% and PBEsol's 19%. HSE06's median error in 16 measured quadrupole couplings' sizes was 8%, and 58 of 71 centres had the point group of their source's model. Signs weren't checked, and many of the measured values were read from abstracts or from others' tables. Another 8 measured centres have no finished calculation.", "known_error": "In tests in HSE06 on a few centres, the largest coupling of the atom with the most spin changed by up to 7% in a cell twice as large (5 centres, in SiC, AlN, Si₃N₄ and HfO₂), by up to 3% with a higher cutoff and finer grids (9 centres), and by under 1% when relaxed further (10). In the first two of those tests, weaker couplings changed by up to 11% and 6%. All of those were at the Γ point. For five more centres in smaller cells of InGaZnO₄, In₂O₃ and ZnO, three of them at a mean-value point, the higher cutoff and finer grids changed none by over 4%. In narrower gaps the spin reaches further, and the errors are larger: for Se⁺ in Si, in PBEsol, 512 sites on a mesh changed the nearest Si's coupling by about 20%, and a weaker one by over a factor of two. Each PAW file was tested on a few small radicals or free ions, against all-electron X2C in PySCF in the same functional, with the coupling's operator by our own code. Each isotope below has VASP's error in a for the worst test with s-like spin, and for the worst with pure p or d spin, whose a comes from polarisation alone, where there was such a test. Those errors are percentages of the all-electron HSE06 value, and a positive one lies on the side away from zero. With p or d spin, much of r²SCAN's and PBEsol's difference from HSE06 in a is this error in the core's treatment, so b and the atoms' spins compare the functionals more fairly. The field gradients weren't tested in that way. Quadrupole couplings of B, Zn, Ga, Ge and In may be somewhat off. Searching 61 defects again, with three times the random moves, found a lower state at 7 of their 183 stable charges (4%).", "definitions": "Couplings are for H = S·A·I, with the state's whole spin S, and include the sign of the isotope's magnetic moment. The isotropic part a is the contact term. The axial part b is half of the dipolar principal value of largest size, so an axial tensor has a + 2b along its axis and a − b across it. At g = 2, 28.0 MHz splits a line by 1 mT. Vzz is the electric field gradient's principal value of largest size, and η is |Vxx − Vyy|/|Vzz|. In the methods other than HSE06, b and Vzz are from the principal values whose axes lie nearest to HSE06's. An atom's spin is the net spin, in electrons, of all the space that is nearer to it than to any other atom, so a vacancy's is shared among its neighbours. The parts by angular momentum are those within its PAW sphere, which misses much of a diffuse orbital and can take in some of a neighbour's. Places are in Å from the defect's middle. They and the axes are in the Cartesian frame of the primitive cell below. A small v is a vacancy.", "notes": ["DD-PBE0 gathers the spin more tightly, and has a force of 0.4 eV/Å at this structure. In a host that screens so weakly HSE06 can still spread a hole too far."], "structure_in_HSE06": {"in_words": "One Ge lies on a 4-fold site of Si, with 4 O at 1.71 to 1.81 Å. One Ga lies 0.37 Å from a 4-fold site of Si, with 4 O at 1.75 to 2.01 Å. Those two atoms are 3.48 Å apart.", "atoms_as_element_x_y_z_spin": ["Ge 0.47 -1.34 -1.01 -0.01", "Ga -0.47 1.34 1.01 -0.01", "O -0.56 -2.57 -1.57 0.00", "O 1.40 -0.63 -2.25 0.03", "O 1.43 -1.83 0.32 0.00", "O -1.05 2.75 0.13 0.02", "O 1.24 1.33 1.41 0.00", "O -1.53 0.44 2.12 0.05", "O -0.66 -0.04 -0.44 0.90"]}, "spin_on_all_atoms_by_element": {"HSE06": {"Ga": -0.01, "Ge": -0.01, "O": 1.02, "Si": 0.0}, "DD-PBE0": {"Ga": -0.01, "Ge": -0.01, "O": 1.02, "Si": 0.0}, "r²SCAN": {"Ga": -0.01, "Ge": -0.01, "O": 1.02, "Si": 0.0}, "PBEsol": {"Ga": -0.01, "Ge": -0.01, "O": 1.02, "Si": 0.0}}, "isotopes": {"⁶⁹Ga": {"I": "3/2", "γ/2π_MHz/T": 10.248, "Q_barn": 0.171, "natural_abundance_percent": 60.108, "tests_on_radicals": {"with s-like spin": {"all_electron_a_in_HSE06_MHz": 1783, "VASP's_error_percent": {"HSE06": -1, "r²SCAN": -3, "PBEsol": 0}}, "with pure p spin": {"all_electron_a_in_HSE06_MHz": -310, "VASP's_error_percent": {"HSE06": 22, "r²SCAN": 31, "PBEsol": 5}}, "VASP's_error_in_b_in_HSE06_percent": -2}}, "⁷³Ge": {"I": "9/2", "γ/2π_MHz/T": -1.49, "Q_barn": -0.19, "natural_abundance_percent": 7.73, "tests_on_radicals": {"with s-like spin": {"all_electron_a_in_HSE06_MHz": -209, "VASP's_error_percent": {"HSE06": -3, "r²SCAN": -4, "PBEsol": 0}}, "with pure p spin": {"all_electron_a_in_HSE06_MHz": -60.2, "VASP's_error_percent": {"HSE06": -12, "r²SCAN": -18, "PBEsol": 1}}, "VASP's_error_in_b_in_HSE06_percent": -1}}, "¹⁷O": {"I": "5/2", "γ/2π_MHz/T": -5.774, "Q_barn": -0.0256, "natural_abundance_percent": 0.038, "tests_on_radicals": {"with s-like spin": {"all_electron_a_in_HSE06_MHz": -275, "VASP's_error_percent": {"HSE06": 3, "r²SCAN": 15, "PBEsol": 6}}, "with pure p spin": {"all_electron_a_in_HSE06_MHz": -58.8, "VASP's_error_percent": {"HSE06": 5, "r²SCAN": 69, "PBEsol": 19}}, "VASP's_error_in_b_in_HSE06_percent": 2}}, "²⁹Si": {"I": "1/2", "γ/2π_MHz/T": -8.465, "natural_abundance_percent": 4.6832, "tests_on_radicals": {"with s-like spin": {"all_electron_a_in_HSE06_MHz": -416, "VASP's_error_percent": {"HSE06": 1, "r²SCAN": -5, "PBEsol": 2}}, "with pure p spin": {"all_electron_a_in_HSE06_MHz": -145, "VASP's_error_percent": {"HSE06": 3, "r²SCAN": -15, "PBEsol": 8}}, "VASP's_error_in_b_in_HSE06_percent": -1}}}, "about_the_shells": "No symmetry was imposed on the runs. The approximate point group has those of the crystal's operations that keep the nearby atoms within 0.07 Å (0.2 Å in a flexible network, if its bonds match), and the main spins and their couplings within 15%, in HSE06 or on a mesh if one was run. Spins and tensors are averaged over it, since the supercell and its k-point often have less symmetry than the defect. Where they split like nuclei by more than that, the group found is too low. A shell is the nuclei of one element that lie about as far from the defect's middle and whose principal values match within about 5% of the largest, by symmetry or by chance. Its values are their mean, and its place, neighbours and axis are those of one of them. Only the defect's own atoms, those with the most spin and the most strongly coupled are given, and none that lies nearly as close to the defect's image in the next cell. The values are for one frozen structure, whose spin can be gathered on fewer atoms than ESR finds. A real centre that hops or tunnels between like distortions shows their average, and one on another of the host's sites may differ.", "approximate_point_group": "C1", "shells": [{"nucleus": "⁶⁹Ga", "count": 1, "role": "the defect's own", "place_Å": "-0.47 1.34 1.01", "from_the_nearest_atom_with_the_most_spin_Å": 2.01, "neighbours": "4 O at 1.75 to 2.01 Å", "spin_on_each_atom": {"HSE06": -0.008, "DD-PBE0": -0.006, "r²SCAN": -0.01, "PBEsol": -0.008}, "spin_in_its_sphere_in_HSE06": {"s": -0.003, "p": -0.008, "d": -0.001}, "isotropic_a_MHz": {"HSE06": -41.2, "DD-PBE0": -34.5, "r²SCAN": -52.9, "PBEsol": -60.1}, "axial_b_MHz": {"HSE06": -1.28, "DD-PBE0": -1.09, "r²SCAN": -1.87, "PBEsol": -1.87}, "principal_values_in_HSE06_MHz": [-43.8, -40.7, -39.2], "axis_of_b_in_HSE06": "0.24 0.69 0.68", "quadrupole_coupling_eQVzz/h_MHz": {"HSE06": 67.4, "DD-PBE0": 70.5, "r²SCAN": 61.6, "PBEsol": 56.7}, "η_in_HSE06": 0.14}, {"nucleus": "⁷³Ge", "count": 1, "role": "the defect's own", "place_Å": "0.47 -1.34 -1.01", "from_the_nearest_atom_with_the_most_spin_Å": 1.81, "neighbours": "4 O at 1.71 to 1.81 Å", "spin_on_each_atom": {"HSE06": -0.009, "DD-PBE0": -0.008, "r²SCAN": -0.011, "PBEsol": -0.007}, "spin_in_its_sphere_in_HSE06": {"s": -0.006, "p": -0.013, "d": 0.004}, "isotropic_a_MHz": {"HSE06": 17.1, "DD-PBE0": 17.8, "r²SCAN": 16.5, "PBEsol": 14.0}, "axial_b_MHz": {"HSE06": 0.41, "DD-PBE0": 0.52, "r²SCAN": 0.4, "PBEsol": 0.27}, "principal_values_in_HSE06_MHz": [18.0, 16.8, 16.6], "axis_of_b_in_HSE06": "-0.46 0.83 0.31", "quadrupole_coupling_eQVzz/h_MHz": {"HSE06": -36.6, "DD-PBE0": -40.5, "r²SCAN": -30.2, "PBEsol": -23.4}, "η_in_HSE06": 0.1}, {"nucleus": "¹⁷O", "count": 1, "role": "the one with the most spin in HSE06", "place_Å": "-0.66 -0.04 -0.44", "neighbours": "1 Ge at 1.81 Å and 1 Ga at 2.01 Å", "spin_on_each_atom": {"HSE06": 0.896, "DD-PBE0": 0.957, "r²SCAN": 0.766, "PBEsol": 0.587}, "spin_in_its_sphere_in_HSE06": {"s": 0.013, "p": 0.707}, "isotropic_a_MHz": {"HSE06": -48.0, "DD-PBE0": -62.3, "r²SCAN": -86.8, "PBEsol": -18.1}, "core's_part_of_a_in_HSE06_MHz": 112, "axial_b_MHz": {"HSE06": -132, "DD-PBE0": -139, "r²SCAN": -114, "PBEsol": -85.4}, "principal_values_in_HSE06_MHz": [-312, 85.5, 83.1], "axis_of_b_in_HSE06": "-0.41 -0.59 0.70", "quadrupole_coupling_eQVzz/h_MHz": {"HSE06": -13.5, "DD-PBE0": -14.6, "r²SCAN": -10.8, "PBEsol": -6.45}, "η_in_HSE06": 0.73}, {"nucleus": "¹⁷O", "count": 1, "place_Å": "-1.53 0.44 2.12", "from_the_nearest_atom_with_the_most_spin_Å": 2.75, "neighbours": "1 Si at 1.60 Å and 1 Ga at 1.78 Å", "spin_on_each_atom": {"HSE06": 0.052, "DD-PBE0": 0.022, "r²SCAN": 0.107, "PBEsol": 0.139}, "spin_in_its_sphere_in_HSE06": {"s": 0.002, "p": 0.047}, "isotropic_a_MHz": {"HSE06": -10.3, "DD-PBE0": -9.29, "r²SCAN": -16.3, "PBEsol": -7.34}, "core's_part_of_a_in_HSE06_MHz": 7.6, "axial_b_MHz": {"HSE06": -9.48, "DD-PBE0": -4.55, "r²SCAN": -18.0, "PBEsol": -21.6}, "principal_values_in_HSE06_MHz": [-29.3, -0.93, -0.75], "axis_of_b_in_HSE06": "0.02 0.41 0.91", "quadrupole_coupling_eQVzz/h_MHz": {"HSE06": -4.76, "DD-PBE0": -5.02, "r²SCAN": -3.95, "PBEsol": -3.6}, "η_in_HSE06": 0.26}, {"nucleus": "¹⁷O", "count": 1, "place_Å": "1.40 -0.63 -2.25", "from_the_nearest_atom_with_the_most_spin_Å": 2.8, "neighbours": "1 Si at 1.62 Å and 1 Ge at 1.71 Å", "spin_on_each_atom": {"HSE06": 0.033, "DD-PBE0": 0.022, "r²SCAN": 0.043, "PBEsol": 0.049}, "spin_in_its_sphere_in_HSE06": {"p": 0.031}, "isotropic_a_MHz": {"HSE06": 0.78, "DD-PBE0": -0.76, "r²SCAN": -1.1, "PBEsol": 1.17}, "core's_part_of_a_in_HSE06_MHz": 5.19, "axial_b_MHz": {"HSE06": -6.52, "DD-PBE0": -4.8, "r²SCAN": -8.07, "PBEsol": -8.28}, "principal_values_in_HSE06_MHz": [-12.3, 7.41, 7.19], "axis_of_b_in_HSE06": "0.74 -0.42 -0.53", "quadrupole_coupling_eQVzz/h_MHz": {"HSE06": -7.05, "DD-PBE0": -7.19, "r²SCAN": -6.65, "PBEsol": -6.53}, "η_in_HSE06": 0.41}, {"nucleus": "²⁹Si", "count": 1, "place_Å": "-3.00 0.74 2.67", "from_the_nearest_atom_with_the_most_spin_Å": 3.97, "neighbours": "4 O at 1.60 to 1.62 Å", "spin_on_each_atom": {"HSE06": 0.0, "DD-PBE0": 0.0, "r²SCAN": -0.001, "PBEsol": -0.001}, "spin_in_its_sphere_in_HSE06": {"d": 0.001}, "isotropic_a_MHz": {"HSE06": 2.29, "DD-PBE0": 0.69, "r²SCAN": 6.51, "PBEsol": 7.54}, "axial_b_MHz": {"HSE06": -0.41, "DD-PBE0": -0.31, "r²SCAN": -0.47, "PBEsol": -0.47}, "principal_values_in_HSE06_MHz": [2.8, 2.59, 1.47], "axis_of_b_in_HSE06": "0.92 -0.15 -0.35"}, {"nucleus": "²⁹Si", "count": 1, "place_Å": "1.94 0.79 -2.82", "from_the_nearest_atom_with_the_most_spin_Å": 3.62, "neighbours": "4 O at 1.60 to 1.62 Å", "spin_on_each_atom": {"HSE06": 0.0, "DD-PBE0": 0.0, "r²SCAN": -0.001, "PBEsol": 0.0}, "isotropic_a_MHz": {"HSE06": 1.32, "DD-PBE0": 1.05, "r²SCAN": 1.84, "PBEsol": 1.92}, "axial_b_MHz": {"HSE06": -0.31, "DD-PBE0": -0.32, "r²SCAN": -0.3, "PBEsol": -0.27}, "principal_values_in_HSE06_MHz": [1.69, 1.57, 0.69], "axis_of_b_in_HSE06": "0.72 0.22 -0.65"}, {"nucleus": "²⁹Si", "count": 1, "place_Å": "-2.07 3.14 -1.03", "from_the_nearest_atom_with_the_most_spin_Å": 3.52, "neighbours": "4 O at 1.59 to 1.62 Å", "spin_on_each_atom": {"HSE06": 0.0, "DD-PBE0": 0.0, "r²SCAN": -0.001, "PBEsol": -0.001}, "isotropic_a_MHz": {"HSE06": 0.83, "DD-PBE0": 0.47, "r²SCAN": 2.2, "PBEsol": 3.6}, "axial_b_MHz": {"HSE06": -0.31, "DD-PBE0": -0.32, "r²SCAN": -0.27, "PBEsol": -0.25}, "principal_values_in_HSE06_MHz": [1.17, 1.11, 0.22], "axis_of_b_in_HSE06": "-0.42 0.89 -0.19"}], "agreement_between_methods": {"about": "Each is against HSE06. The overlap is 1 − Σ|s − s′|/Σ(|s| + |s′|) over all atoms, and is 1 where their spins are the same. The counts and the mean are over the shells above that have a principal value of 5 MHz or more in HSE06, and the mean is of the changes' sizes, in the principal value whose axis lies nearest to that of HSE06's largest.", "DD-PBE0": {"overlap_of_the_atoms'_spins": 0.94, "shells_with_the_same_sign_of_a": "4 of 5", "same_strongest_shell": true, "mean_change_in_the_largest_principal_value_percent": 17}, "r²SCAN": {"overlap_of_the_atoms'_spins": 0.87, "shells_with_the_same_sign_of_a": "4 of 5", "same_strongest_shell": true, "mean_change_in_the_largest_principal_value_percent": 31}, "PBEsol": {"overlap_of_the_atoms'_spins": 0.7, "shells_with_the_same_sign_of_a": "5 of 5", "same_strongest_shell": true, "mean_change_in_the_largest_principal_value_percent": 41}}, "host_crystal": {"space_group": "P3_221", "primitive_cell_Å": ["4.9192 0.0000 0.0000", "-2.4596 4.2602 0.0000", "0.0000 0.0000 5.4160"], "supercell_matrix": [[-2, 1, 0], [-2, -3, 0], [2, 1, 2]], "nearest_image_Å": 13}, "run_times": ["a rough start in PBEsol or PBEsol+U, an HSE06 relaxation, and the couplings in HSE06 and then in the three other methods, in VASP (144 atoms): 3,502 s on 16 vCPUs (Intel Xeon)."]}